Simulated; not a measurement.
{"formula": "ZrO2", "space_group": "P2_1/c", "property": "point defect", "of": {"defect": "Nb on Zr's site"}, "method": {"name": "r²SCAN supercell at one k-point, searched from several starting structures in PBEsol, relaxed in VASP, given its energies by single points in our DFT code, corrected for its size, and set against HSE06's band edges, with VASP's changes of energy in a larger supercell of 144 atoms", "program": "VASP 6.6.1 for the supercells' structures, with our DFT code for their energies, our DFT code for the band edges and the permittivity, and pydefect 0.10.1 for the correction", "known_error": "Twenty donors' levels were 0.15 eV from measured ones on average, but the seven deeper than 0.1 eV were 0.4 off and the worst 1.4; formation energies were 0.5 eV off for Schottky and Frenkel pairs, nearly all in halides, and a like calculation of neutral oxygen vacancies was 0.8 eV off; those tests had no larger supercell. All those tests but the oxygen vacancies' had VASP's energies for the supercells, and not our DFT code's. The cells weren't relaxed again in our DFT code, which would usually change the energies only slightly. A capture's relaxation and emission peak are more sensitive to that."}, "notes": ["Charges from +1 to −1 were calculated, in a supercell of 72 atoms whose images lie 9.6 Å apart. There, at one mean-value k-point, away from Γ, VASP relaxed 20 defect structures with PBEsol, and then, with r²SCAN, the best at each charge that the defect held. A relaxation stops, often at its first step in the second functional, once it is predicted to gain under 4 meV more in the first or 8 meV in the second, and that gain is counted. One that runs out of steps may have up to 50 meV left. The size correction (after Kumagai and Oba) uses a static permittivity of 17 to 23 by axis.", "Where Nb has a partly filled d or f shell, its levels are less sure, since r²SCAN misplaces such a shell.", "Each charge's spin was chosen in PBEsol, at a k-point that splits degenerate levels, so a higher one may be the true one. Only the nearest neighbours are listed, so longer bonds may be left out. HSE06 often makes so wide a gap too narrow, by a few tenths of an eV or, in the widest, by over 2 eV, so levels may lie further from one edge or both than is given, and one just inside the true gap may be missed. The edges' error also passes into the formation energies of charged states, and of those with a shallow or localised carrier.", "The remaining notes are on the crystal's structure and ground state.", "The gap in r²SCAN is typically 20 to 30% too narrow, by our tests."], "structure": {"cell": {"a": 5.154, "b": 5.225, "c": 5.332, "beta": 99.41}, "sites": [["Zr", "4e", 0.2239, 0.0422, 0.2903], ["O", "4e", 0.0503, 0.7427, 0.5222], ["O", "4e", 0.4313, 0.1674, 0.6551]], "relaxed_in": "r²SCAN", "starting_structure": "a measured one from the Crystallography Open Database"}, "values": {"host_band_gap_eV": 5.21, "stable_charges": [1, 0, -1], "transition_levels": [{"charges": "+1/0", "above_valence_band_eV": 3.92, "below_conduction_band_eV": 1.28}, {"charges": "0/-1", "above_valence_band_eV": 4.41, "below_conduction_band_eV": 0.8}], "formation_energy_with_fermi_level_at_valence_band_top_eV": {"+1": -3.47, "0": 0.45, "-1": 4.86}, "formation_energy_with_fermi_level_in_mid_gap_eV": -0.87, "growth_for_these_energies": {"favours_the_defect": "most", "chemical_potentials_from_elements_at_0_K_eV": {"Nb": -1.34, "Zr": -4.18}, "in_equilibrium_with": ["solid NbO₂ from the Materials Project"]}, "unpaired_electrons": {"+1": 0, "0": 1, "-1": 2}, "capture_of_a_carrier": {"charge_before": 0, "captures": "hole", "zero_phonon_line_eV": 3.92, "relaxation_energy_eV": 0.8, "mean_phonon_energy_meV": 79, "huang_rhys_factor": 10.1, "classical_barrier_to_nonradiative_capture_eV": 3.02, "emission_peak_if_radiative_eV": 3.12, "emission_width_at_300_K_eV": 0.62}}, "ground_state": {"method": "r²SCAN", "program": "our DFT code", "energy_above_hull_meV_per_atom": 0, "magnetic_order": "none"}, "notes_on_the_results": {"notes": ["Aligned by the mean electrostatic potential, HSE06's valence-band top lies 0.70 eV below r²SCAN's, and its conduction-band bottom 0.36 eV above r²SCAN's, whose gap is 4.15 eV with the supercell's settings. Unless it is said below, a deep level stays put while those edges move, so its depth changes by that edge's shift.", "The formation energies and levels are from single points in our DFT code with r²SCAN, at the same k-point, on the structures that VASP relaxed: the perfect cell's and the defect's at charges of +1, 0 and −1. The elements' energies are our DFT code's too, as the chemical potentials are. The structures, the spins, the orbitals that decide which states count, the changes in the larger supercell and the relaxation that follows a capture are VASP's. So are r²SCAN's own gap and band edges above, and the energy by which the perfect crystal traps a carrier, which therefore compares only roughly with the energies here.", "With r²SCAN, VASP also relaxed the states that are stable or nearly so in a larger supercell, of 144 atoms whose images lie 12.5 Å apart, and corrected them likewise. That changed their energies by 0.00 eV at +1, 0.00 eV at 0 and +0.01 eV at −1. The results include those changes, while the structures, the relaxation that follows a capture and any other state's energy are the first cell's. Counting from the valence-band top, the first cell alone gave (+1/0) at 3.92 eV; (0/−1) at 4.40 eV.", "At a charge of +1, it has 7 O at 1.95 to 2.26 Å, where Zr had 7 O at 2.05 to 2.27 Å. At a charge of 0, with one unpaired electron and 88% of the atoms' spin on one Nb, it has 7 O at 2.03 to 2.27 Å, where Zr had 7 O at 2.05 to 2.27 Å. At a charge of −1, with two unpaired electrons and 84% of the atoms' spin on one Nb, it has 7 O at 2.12 to 2.29 Å, where Zr had 7 O at 2.05 to 2.27 Å.", "At a charge of 0 the defect can capture a hole from the valence-band top, which frees 3.92 eV. The atoms then move, by 1.1 amu^½ Å in mass-weighted distance, and give 0.80 eV to phonons, so the emission peaks at 3.12 eV. Of that relaxation, 0.32 eV is the correction for the cell's size, mostly for the ions' polarisation beyond it. The motion and its forces are only those within the cell. By the forces that set off that motion, the phonons' mean energy is 79 meV, and so the Huang–Rhys factor is 10. That makes the band 0.59 eV wide at half its height in the cold, and 0.62 eV at 300 K. The two states' parabolas cross 3.0 eV up, which is the classical barrier to capture without light. Any error in HSE06's gap passes into these energies. Stiff modes rule the phonons' mean energy, so the Huang–Rhys factor is a lower bound. The hole is taken from its band's edge, though by this method it first traps itself in this crystal, by 0.38 eV, which would lower the zero-phonon line by as much. In our tests in GaN, this method's emission peaks were 0.15 to 0.9 eV too low.", "O₂ is taken as no richer than at 1000 K and 1 bar, and all else is at 0 K. With the Fermi level less than 3.47 eV above the valence-band top, or less than 0.35 eV below the conduction-band bottom, its energy is below zero, so it would form until it had pushed the Fermi level back."]}, "run_times": {"this_property": ["Our DFT code, r²SCAN single point, 5 runs: from 8 s (12 atoms, 72 k-points) to 47 s (72 atoms, 1 k-point, spin-polarised) on 4 vCPUs, summing to 2.9 min.", "Our DFT code, HSE06 single point with band energies (12 atoms, 40 k-points, bands at 5 k-points): 29 s on 16 vCPUs (AMD EPYC).", "Our DFT code, r²SCAN single point with band energies (12 atoms, 126 k-points, bands at 4 k-points): 7 s on 4 vCPUs (AMD EPYC).", "Our DFT code, r²SCAN DFPT Γ-point phonons, permittivity and Born charges with their ground state (12 atoms, 72 k-points, further k-points of its own for the field's response): 28 s on 16 vCPUs (Intel Xeon).", "pydefect, finite-size charge corrections, 24 runs: 2 to 3 s each on 4 vCPUs, summing to 51 s.", "Its runs, timed or not, include those on the perfect crystal, and any on an element, but not those behind its hull of competing phases."]}}